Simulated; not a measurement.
{"what": "The passage of one Na atom through graphene with a divacancy rebuilt as three pentagons and three heptagons.", "series": ["Metals through graphene with a divacancy rebuilt as three pentagons and three heptagons (the metal changes)", "Na through openings in graphene (the opening changes)"], "method": "Plane-wave PAW DFT in our DFT code, with a smooth cutoff about 390 eV, Gaussian smearing of 0.05 eV, a dipole correction and a search for lower electronic states at each minimum and top. Structures, and every value that names no other method, are from r²SCAN+rVV10 on a shifted 2×2 k-mesh, at its own lattice constant. The values of HSE06+rVV10, rev-vdW-DF2, RPBE are single points at those structures, and not their own minima or saddles. HSE06's rVV10 has our DFT code's own fitted damping. RPBE has no dispersion. Each value under energies includes the change that r²SCAN+rVV10 gave on a shifted 4×4 k-mesh. The periodic cell is neutral, with one guest, and the sheet free-standing, with no substrate, metal film or field. Energies are static, with no zero-point or thermal terms, and with collinear spin and no spin–orbit coupling.", "search": "The learned potential PET-MAD-S 1.6 proposed the structures: it dropped the atom on up to ten spots of each face (or of one, where they're alike) and put it at 16 random places in the sheet, all within 2.3 Å of the defect's middle, and relaxed 15 ways through, of which 1 had its minima relaxed in DFT. The minima and tops given here were then relaxed in r²SCAN+rVV10, with every atom free and the cell fixed, the tops by a climbing elastic band. The atom was also dropped into the widest channel in r²SCAN+rVV10 itself. The path is the lowest over all those hops, which may be joined through copies by symmetry. Hops that looked far lower than the highest weren't climbed. No path was tried on which the atom stays behind in place of one of the sheet's, so a lower route may exist. The landings and the path were chosen on the coarser k-mesh. In choosing the deepest minimum, one more within 0.15 eV of the lowest was also compared on the finer one.", "lab_check": "The barriers are unchecked, as we found no measured one for a metal's passage through a known opening. Against related measurements, mostly on supported sheets or bulk crystals, r²SCAN+rVV10 missed two of our marks. Taking a top under the free atom's energy plus 0.3 eV as passable, it gave 4 of 5 reported outcomes (3 of them inferred with DFT's help), but not the only one that was blocked, Au at bilayer silica. For K on graphene it gave a binding 46% (0.46 eV) stronger, and a height just over 7% lower, than those on graphite, against marks of 25% and 7%. It met our marks on 6 bond lengths in graphene's holes (1.2% off on average; 4 are EXAFS fits of N-doped carbon powders) and on adatoms' sites and magnetism (5 of 6 right, but not Co's site).", "known_errors": "The search can miss a lower path or minimum. A second one, with other random starts and twice the effort, moved 5 of 58 random cases' barriers by over 0.1 eV: one down by 0.4 eV (53%), and four up by 8 to 14%. Another learned potential led DFT to a barrier over 0.1 eV lower in 2 of 27 (by 4 to 5%), and to such a deeper minimum in 1 of 28 (by 7% of its binding). Cells about twice as large moved 10 barriers by 0.05 eV on average (1.5% of their mean, but 45% of the smallest), and their binding energies by up to 7%, though the cases that depend most on the k-mesh weren't among them. In 4 cases VASP, on the same structures, differed by up to 0.02 eV in the barrier (at most 8%) and up to 0.13 eV in the binding energy (29% of that one).", "definitions": "A minimum counts if the guest has pulled none of the sheet's atoms from its place and lies within 3.1 Å of the defect's axis, or else only where no other was found. A landing is the lowest such one that an atom dropped from that side relaxed into, which can lie within the sheet, or at which the proposed paths stopped at over 0.5 Å from the middle on that side, if the way from there has the same top. A barrier is the path's top over that landing, so it leaves out the energy to get away again afterwards. The binding energy is the free atom's and the empty sheet's, less that of the deepest minimum that counts, which needn't lie on the path. A height is over the sheet's middle plane, as that lies about the atom. The solid metal is bcc Na.", "empty_sheet": {"cell": "C70", "unstrained_lattice_constant_A": 2.455, "faces_are_alike": true, "widest_straight_channel_radius_to_the_nuclei_A": 1.59, "buckling_A": 0.01, "cell_moment_muB": {"r²SCAN+rVV10": 0.0, "HSE06+rVV10": 0.0, "rev-vdW-DF2": 0.0, "RPBE": 0.0}, "about_the_moments": "On the finer k-mesh r²SCAN+rVV10 gives the cell 0.72 μB, so these moments, and the splitting of any levels, come partly from the coarser one.", "work_function_of_the_upper_face_eV": 4.74, "about": "This is the lowest form that was found from starts near the plain cut. One whose atoms have hopped to other sites could be lower."}, "free_atom_moment_muB": {"r²SCAN+rVV10": 1.0, "HSE06+rVV10": 1.0, "rev-vdW-DF2": 1.0, "RPBE": 1.0}, "energies": {"barrier_from_above_eV": {"r²SCAN+rVV10": 9.02, "HSE06+rVV10": 9.05, "rev-vdW-DF2": 9.07, "RPBE": 9.54}, "binding_energy_eV": {"r²SCAN+rVV10": 2.21, "HSE06+rVV10": 2.23, "rev-vdW-DF2": 1.91, "RPBE": 1.64}, "top_over_the_free_atom_eV": {"r²SCAN+rVV10": 6.81, "HSE06+rVV10": 6.82, "rev-vdW-DF2": 7.16, "RPBE": 7.9}, "deepest_minimum_over_the_solid_metal_eV": {"r²SCAN+rVV10": -1.08}, "top_over_the_solid_metal_eV": {"r²SCAN+rVV10": 7.94}, "deepest_minimum_over_an_adatom_on_the_perfect_sheet_eV": {"r²SCAN+rVV10": -1.29, "HSE06+rVV10": -1.43, "rev-vdW-DF2": -1.2, "RPBE": -1.2}, "top_over_an_adatom_on_the_perfect_sheet_eV": {"r²SCAN+rVV10": 7.74, "HSE06+rVV10": 7.62, "rev-vdW-DF2": 7.87, "RPBE": 8.34}}, "agreement": {"barrier_from_above": "The 4 functionals span 0.52 eV (6% of r²SCAN+rVV10's value), and agree on the sign.", "binding_energy": "The 4 functionals span 0.59 eV (27% of r²SCAN+rVV10's value), and agree on the sign.", "top_over_the_free_atom": "The 4 functionals span 1.09 eV (16% of r²SCAN+rVV10's value), and agree on the sign."}, "rates": {"about": "log₁₀ of the passages a second of an atom at the upper landing, by Arrhenius's law with an assumed, and not calculated, attempt frequency of 10¹³ per second. It leaves out getting away on the far side, and the atom's leaving by easier ways.", "at_100_C": {"r²SCAN+rVV10": -108.8, "HSE06+rVV10": -109.2, "rev-vdW-DF2": -109.5, "RPBE": -115.8, "spread_in_decades": 7.0}, "at_400_C": {"r²SCAN+rVV10": -54.5, "HSE06+rVV10": -54.8, "rev-vdW-DF2": -54.9, "RPBE": -58.4, "spread_in_decades": 3.9}}, "landing_from_above": {"height_A": 2.05, "nearest_neighbours_A": {"C": [2.58, 2.6, 2.61, 2.63, 2.71, 2.79, 2.79]}, "guest_hirshfeld_moment_muB": 0.0, "guest_bader_charge_e": 0.91, "largest_move_of_a_sheet_atom_A": 0.03, "cell_moment_muB": {"r²SCAN+rVV10": 0.0, "HSE06+rVV10": 0.0, "rev-vdW-DF2": 0.0, "RPBE": 0.0}, "work_function_of_the_upper_face_eV": 3.74}, "top_of_the_path": {"height_A": -0.0, "nearest_neighbours_A": {"C": [1.79, 1.8, 1.87, 1.88, 1.94, 1.96, 1.96]}, "guest_hirshfeld_moment_muB": 0.0, "guest_bader_charge_e": 0.79, "largest_move_of_a_sheet_atom_A": 0.23, "cell_moment_muB": {"r²SCAN+rVV10": 0.0, "HSE06+rVV10": 0.0, "rev-vdW-DF2": 0.0, "RPBE": 0.0}, "work_function_of_the_upper_face_eV": 4.57, "energy_of_bending_the_sheet_alone_eV": 2.99}, "path": {"about": "From above to below, in r²SCAN+rVV10, without the finer mesh. Energies count from the landing from above, and the images' include the smearing's entropy.", "steps": [{"minimum_eV": 0.0, "height_A": 2.05, "nearest_neighbours_A": {"C": [2.58, 2.6, 2.61, 2.63, 2.71, 2.79, 2.79]}}, {"hop": "climbed", "top_eV": 8.95, "images_height_A": [2.05, 1.55, 0.87, -0.0, -0.71, -1.33, -1.92, -2.05], "images_eV": [0.03, 0.67, 4.5, 8.95, 5.66, 1.52, 0.05, 0.03], "images_cell_moment_muB": [0, 0, 0, 0, 0, 0, 0, 0]}, {"minimum_eV": 0.0, "height_A": -2.05, "nearest_neighbours_A": {"C": [2.58, 2.6, 2.61, 2.63, 2.71, 2.79, 2.79]}}], "crosses_this_far_from_the_axis_A": 1.8}, "structures": {"about": "Cartesian positions in Å, from r²SCAN+rVV10, of the guest and of 24 of the sheet's atoms about its way.", "cell": [[14.728, 0.0, 0.0], [-7.364, 12.755, 0.0], [0.0, 0.0, 14.0]], "empty": ["C -0.17 2.70 0.00", "C 2.36 -2.65 0.00", "C 3.62 -3.43 0.00", "C 2.42 -1.20 0.00", "C 2.42 1.20 0.00", "C 3.75 0.69 0.00", "C 1.12 3.37 0.00", "C 2.36 2.65 0.00", "C 3.75 -0.70 0.00", "C 4.96 -1.40 0.00", "C -3.47 0.72 0.00", "C -1.26 -5.00 0.00", "C -2.48 -2.90 0.00", "C -1.27 -3.59 0.00", "C -3.48 -0.72 0.00", "C -2.25 -1.50 0.00", "C -2.25 1.50 0.00", "C 1.16 -4.84 0.00", "C -0.17 -2.70 0.00", "C 1.12 -3.37 0.00", "C 0.00 0.00 0.00", "C 1.49 0.00 0.00", "C -0.74 1.29 0.00", "C -0.74 -1.29 0.00"], "landing_from_above": ["Na 0.87 -1.51 2.04", "C -0.17 2.70 -0.01", "C 2.37 -2.66 -0.02", "C 3.62 -3.43 -0.01", "C 2.43 -1.20 -0.01", "C 2.42 1.20 0.00", "C 3.75 0.70 0.00", "C 1.12 3.37 -0.01", "C 2.36 2.66 0.00", "C 3.75 -0.69 0.00", "C 4.97 -1.41 -0.01", "C -3.48 0.72 0.01", "C -1.27 -5.00 0.02", "C -2.48 -2.90 0.01", "C -1.27 -3.60 0.02", "C -3.48 -0.72 0.01", "C -2.26 -1.50 0.01", "C -2.26 1.50 0.00", "C 1.16 -4.85 0.00", "C -0.17 -2.70 0.00", "C 1.12 -3.38 -0.01", "C -0.01 0.02 -0.02", "C 1.49 0.02 -0.01", "C -0.74 1.30 -0.01", "C -0.75 -1.28 0.00"], "top_of_the_path": ["Na 0.89 -1.53 0.00", "C -0.18 2.73 0.00", "C 2.46 -2.70 0.00", "C 3.67 -3.46 0.00", "C 2.65 -1.20 0.01", "C 2.49 1.28 0.00", "C 3.82 0.74 0.01", "C 1.13 3.39 0.00", "C 2.39 2.71 0.00", "C 3.88 -0.65 0.01", "C 5.05 -1.41 0.01", "C -3.49 0.72 0.00", "C -1.31 -5.07 -0.01", "C -2.55 -2.94 -0.01", "C -1.37 -3.68 -0.01", "C -3.54 -0.72 0.00", "C -2.36 -1.52 0.00", "C -2.29 1.53 0.00", "C 1.16 -4.90 0.00", "C -0.30 -2.88 -0.01", "C 1.11 -3.48 0.00", "C -0.09 0.15 0.00", "C 1.56 0.22 0.00", "C -0.78 1.37 0.00", "C -0.96 -1.25 0.00"]}, "run_times": ["relaxation with r²SCAN+rVV10 in our DFT code (2 atoms): 4 s on 8 vCPUs (AMD EPYC).", "starting structures, relaxed by the learned potential PET-MAD-S 1.6 (70 atoms): 69 s on 4 vCPUs (AMD EPYC).", "r²SCAN+rVV10 relaxations in our DFT code, with searches for lower electronic states, 8 runs (70 to 71 atoms): 52 to 474 s each on 16 vCPUs (AMD EPYC, Intel Xeon).", "a search for resting places and paths, by the learned potential PET-MAD-S 1.6 (71 atoms): 395 s on 8 vCPUs (AMD EPYC).", "r²SCAN+rVV10 climbing elastic band in our DFT code, with a search for lower electronic states at its top (71 atoms): 646 s on 16 vCPUs (Intel Xeon).", "single points in our DFT code, with searches for lower electronic states, by r²SCAN+rVV10, rev-vdW-DF2, RPBE, 5 runs (1 to 71 atoms): 38 to 870 s each on 16 vCPUs (AMD EPYC, AMD EPYC 9755, Intel Xeon).", "HSE06+rVV10 single point in our DFT code, started from r²SCAN+rVV10's, with searches for lower electronic states, 2 runs (71 atoms): 309 to 421 s each on 16 vCPUs (AMD EPYC).", "single points in our DFT code, with searches for lower electronic states, by r²SCAN+rVV10 (70 atoms): 192 s on 16 vCPUs (Intel Xeon).", "HSE06+rVV10 single point in our DFT code, started from r²SCAN+rVV10's, with searches for lower electronic states, 2 runs (1 to 70 atoms): 14 to 21 s each on one H200.", "r²SCAN+rVV10 relaxation of the solid metal in our DFT code (1 atoms): 13 s on 8 vCPUs (AMD EPYC)."]}